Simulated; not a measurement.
{"formula": "Ba3WN4", "space_group": "Pnma", "property": "relaxed structure and formation energy", "method": {"name": "r²SCAN", "program": "dft", "known_error": "On compounds other than oxides and halides in our tests, it missed measured formation enthalpies by 0.06 eV per atom and volumes by 1.6% on average. Its competing phases and elements may have used any of our builds. Put on one zero, their energies agreed within 0.13 meV per atom in nine of ten, but about one magnetic run in fifty ended in another state."}, "notes": ["The values with spin–orbit coupling rest on a further run, with no atom moved. All the others leave it out.", "The hull is built from a list of measured and predicted phases of these elements, in the same method. Most of those were relaxed by a learned potential and then loosely by DFT, which in a few left the potential's cell as it was.", "In our tests the cohesive energies of 22 transition metals missed by 0.4 eV per atom on average, and a compound carries its elements' errors in proportion.", "A label such as Ba1 counts that element's sites, in the structure's order.", "The formation energy is relative to bcc Ba, bcc W and N₂ molecules.", "The gap in r²SCAN is typically 20 to 30% too narrow, by our tests."], "structure": {"cell": {"a": 8.135, "b": 9.12, "c": 8.574}, "sites": [["Ba", "4c", 0.1744, 0.25, 0.0331], ["Ba", "8d", 0.0403, 0.5296, 0.2748], ["W", "4c", 0.2218, 0.25, 0.5136], ["N", "4c", 0.0055, 0.25, 0.4382], ["N", "4c", 0.2147, 0.25, 0.7337], ["N", "8d", 0.1735, 0.5766, 0.9532]], "relaxed_in": "r²SCAN", "before_relaxation": {"source": "a calculated one from the Alexandria database", "space_group": "Pnma", "cell": {"a": 8.212, "b": 9.068, "c": 8.85}, "sites": [["Ba", "4c", 0.1725, 0.25, 0.0224], ["Ba", "8d", 0.0398, 0.5269, 0.2766], ["W", "4c", 0.2223, 0.25, 0.5147], ["N", "4c", 0.0043, 0.25, 0.4436], ["N", "4c", 0.2172, 0.25, 0.7308], ["N", "8d", 0.1736, 0.5745, 0.953]]}}, "values": {"formation_energy_eV_per_atom": -1.111, "energy_above_hull_meV_per_atom": 28, "cohesive_energy_eV_per_atom": 5.27, "band_gap_eV": 2.47, "gap_is_direct": false, "least_direct_gap_eV": 2.49, "density_g_per_cm3": 6.81, "volume_Å3_per_atom": 19.88, "magnetic_order": "none", "formation_energy_with_spin_orbit_eV_per_atom": -1.105, "band_gap_with_spin_orbit_eV": 2.47, "least_direct_gap_with_spin_orbit_eV": 2.49, "dimensions_of_bonding": 3, "is_polar": false, "nearest_neighbours_Å": {"W–N": 1.87, "Ba–N": 2.59}, "neighbours": {"Ba1": "6 N (2 at 2.59 to 2.70 and 4 at 3.06 to 3.24 Å, the nearest two 88° apart) [1 more N at 3.74 Å]", "Ba2": "7 N at 2.79 to 3.20 Å [1 more N at 3.81 Å]", "W": "4 N (3 at 1.87 and 1 at 1.89 Å) [WN₄ tetrahedron, angles 107 to 116°]", "N1": "1 W at 1.87 Å and 5 Ba (1 at 2.70, 2 at 2.92 and 2 at 3.20 Å)", "N2": "1 W at 1.89 Å and 5 Ba (1 at 2.59, 2 at 2.85 and 2 at 2.89 Å)", "N3": "1 W at 1.87 Å and 5 Ba at 2.79 to 3.24 Å"}, "shortest_distances_of_other_pairs_Å": {"Ba–W": 3.45, "Ba–Ba": 3.46}, "lowest_mixture_of_other_formulas": [{"formula": "Ba5WN5", "space_group": "C2/m", "share_of_atoms": 0.625, "formation_energy_eV_per_atom": -0.988, "structure_is_by_analogy": true}, {"formula": "Ba2W2N5", "space_group": "C2/m", "share_of_atoms": 0.307, "formation_energy_eV_per_atom": -0.921, "structure_is_from": "Alexandria"}, {"formula": "BaN2", "space_group": "C2/c", "share_of_atoms": 0.068, "formation_energy_eV_per_atom": -0.68, "structure_is_from": "the Materials Project"}], "energy_above_that_mixture_meV_per_atom": -164}, "notes_on_the_results": {"notes": ["DFT reaches this structure both by itself and after a learned potential has taken the relaxation's first steps. No distortion of lower symmetry was looked for, except any that an order of spins or orbitals brings, so the crystal may be unstable against one.", "Through its 6 N, Ba1 shares faces with 4 Ba, edges with 4 Ba and 1 W, and corners with 4 Ba (Ba–N–Ba 98 to 150°) and 4 W. Through its 7 N, Ba2 shares faces with 3 Ba, edges with 5 Ba and 3 W, and corners with 9 Ba and 1 W. Through its 4 N, W shares edges with 7 Ba, and corners with 6 Ba.", "The crystal lies 28 meV per atom above another structure of this formula, one from the Materials Project in space group Pbca. That structure has a formation energy of −1.139 eV per atom and 21.7 Å³ per atom, and is listed with 64 atoms in its primitive cell. On its own mesh of k-points, that structure's gap is 2.3 eV in r²SCAN. The Materials Project or the COD lists a sample in that space group.", "No moments survive from a start with parallel spins.", "The band gap is indirect, from a point near k = (0.25, 0, 0) to Γ. At their nearest, the two edges' k-points lie 0.19 Å⁻¹ apart. The least direct gap lies at Γ. Here k is in the reciprocal axes of the conventional cell."]}, "run_times": {"relaxation_and_ground_state": ["The learned potential PET-MAD, first guess at the structure, which DFT may not use (32 atoms): 14 s on 4 vCPUs (AMD EPYC).", "r²SCAN single point, 3 runs (32 atoms): from 11 s (3×3×3 k-mesh, spin-polarised) to 23 s (72 k-points) on 16 vCPUs, summing to 47 s.", "r²SCAN single point (32 atoms, 3×3×3 k-mesh): 39 s on 4 vCPUs (Intel Xeon).", "r²SCAN relaxation, 2 runs (32 atoms, 3×3×3 k-mesh, 7 steps): 14 s each on 16 vCPUs (AMD EPYC).", "r²SCAN single point with band energies, 2 runs (32 atoms, 3×3×3 k-mesh): 11 s (bands at 11 k-points) and 15 s (bands at 42 k-points) on 16 vCPUs (AMD EPYC).", "r²SCAN+SOC single point with band energies (32 atoms, 3×3×3 k-mesh, bands at 13 k-points): 21 s on 16 vCPUs (AMD EPYC).", "Together these used 36 vCPU-minutes."]}}